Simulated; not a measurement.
{"formula": "SrAl2O4", "space_group": "P2_1", "property": "relaxed structure and formation energy", "method": {"name": "r²SCAN", "program": "dft", "known_error": "On oxides and halides in our tests, it missed measured formation enthalpies by 0.07 eV per atom and volumes by 1% on average. Its competing phases and elements may have used one too. Put on one zero, their energies agreed within 0.13 meV per atom in nine of ten, but about one magnetic run in fifty ended in another state."}, "notes": ["A learned potential took the relaxation's first steps, and DFT finished it. No distortion of lower symmetry was looked for, except any that an order of spins or orbitals brings, so the crystal may be unstable against one.", "The hull is built from a list of measured and predicted phases of these elements, in the same method. Most of those were relaxed by a learned potential and then loosely by DFT, which in a few left the potential's cell as it was.", "A label such as Sr1 counts that element's sites, in the structure's order.", "The formation energy is relative to fcc Sr (ferromagnetic in r²SCAN, unlike the real metal; the moments lower that metal by about 8 meV per Sr atom), fcc Al and O₂ molecules.", "The gap in r²SCAN is typically 20 to 30% too narrow, by our tests."], "structure": {"cell": {"a": 5.164, "b": 8.808, "c": 8.445, "beta": 93.5}, "sites": [["Sr", "2a", 0.199, 0, 0.0303], ["Sr", "2a", 0.2516, 0.9929, 0.4898], ["Al", "2a", 0.2, 0.323, 0.32], ["Al", "2a", 0.2222, 0.3247, 0.7082], ["Al", "2a", 0.2713, 0.6547, 0.2], ["Al", "2a", 0.2883, 0.662, 0.8099], ["O", "2a", 0.0623, 0.1985, 0.8287], ["O", "2a", 0.0979, 0.8276, 0.7941], ["O", "2a", 0.1016, 0.5093, 0.7322], ["O", "2a", 0.1181, 0.275, 0.5131], ["O", "2a", 0.3439, 0.5027, 0.3282], ["O", "2a", 0.3541, 0.6064, 0.0082], ["O", "2a", 0.4083, 0.1769, 0.2687], ["O", "2a", 0.4369, 0.8218, 0.2639]], "relaxed_in": "r²SCAN", "before_relaxation": {"source": "a measured one from the Crystallography Open Database", "space_group": "P2_1", "cell": {"a": 5.163, "b": 8.816, "c": 8.447, "beta": 93.42}, "sites": [["Sr", "2a", 0.202, 0, 0.0292], ["Sr", "2a", 0.2507, 0.9929, 0.4905], ["Al", "2a", 0.2025, 0.3222, 0.3191], ["Al", "2a", 0.2236, 0.3244, 0.7087], ["Al", "2a", 0.2713, 0.6535, 0.2003], ["Al", "2a", 0.2842, 0.6615, 0.8105], ["O", "2a", 0.064, 0.1959, 0.826], ["O", "2a", 0.094, 0.8239, 0.794], ["O", "2a", 0.102, 0.5089, 0.735], ["O", "2a", 0.124, 0.2739, 0.513], ["O", "2a", 0.345, 0.4999, 0.327], ["O", "2a", 0.349, 0.6049, 0.01], ["O", "2a", 0.411, 0.1769, 0.264], ["O", "2a", 0.436, 0.8189, 0.265]]}}, "values": {"formation_energy_eV_per_atom": -3.323, "energy_above_hull_meV_per_atom": 0, "cohesive_energy_eV_per_atom": 6.23, "band_gap_eV": 4.92, "gap_is_direct": false, "least_direct_gap_eV": 5.01, "density_g_per_cm3": 3.56, "volume_Å3_per_atom": 13.69, "magnetic_order": "none", "dimensions_of_bonding": 3, "is_polar": true, "nearest_neighbours_Å": {"Al–O": 1.74, "Sr–O": 2.51}, "neighbours": {"Sr1": "8 O at 2.51 to 3.24 Å and 4 Al at 3.23 to 3.37 Å [2 more O at 3.57 to 3.63 Å]", "Sr2": "7 O (6 at 2.52 to 2.71 and 1 at 3.10 Å) [2 more O at 3.52 to 3.57 Å]", "Al1, Al2, Al3 and Al4": "4 O at 1.74 to 1.77 Å [AlO₄ tetrahedron, angles 102 to 115°]", "O1, O2 and O6": "2 Al at 1.75 to 1.77 Å (119 to 140° apart) and 2 Sr (1 at 2.51 to 2.54 and 1 at 3.00 to 3.24 Å)", "O3, O4, O7 and O8": "2 Al at 1.74 to 1.77 Å (121 to 137° apart) and 2 Sr at 2.54 to 2.75 Å", "O5": "2 Al at 1.75 Å (126° apart) and 1 Sr at 2.52 Å"}, "shortest_distances_of_other_pairs_Å": {"Al–Al": 3.04, "Sr–Sr": 3.87}, "lowest_mixture_of_other_formulas": [{"formula": "Sr2Al6O11", "space_group": "Pnnm", "share_of_atoms": 0.543, "formation_energy_eV_per_atom": -3.332, "structure_is_from": "the Materials Project"}, {"formula": "Sr3Al4O9", "space_group": "P-1", "share_of_atoms": 0.457, "formation_energy_eV_per_atom": -3.296, "structure_is_by_analogy": true}], "energy_above_that_mixture_meV_per_atom": -7}, "measured": ["Measured at an unlisted temperature: a = 5.163 Å, b = 8.816 Å, c = 8.447 Å and β = 93.42° (Zeitschrift für anorganische und allgemeine Chemie, 1981; COD 2002284). The relaxed volume is 0.1% smaller. In the measured cell, the relaxed fractional coordinates put every atom within 0.05 Å of its measured place.", "The measured enthalpy of formation is −3.442 eV per atom, at room temperature, taken here to be of the form with space group P2_1 (quoted by Friedrich et al., arXiv:1811.08952, 2018).", "A measured enthalpy of formation is usually for about 298 K, and from the elements in their standard states. It includes zero-point motion and the heat that the compound and its elements take up from 0 K, which a calculated formation energy leaves out.", "Measured: band gap 6.5 eV.", "Measured: formation enthalpy -2338.9 kJ/mol (298 K).", "Measured: formation enthalpy -2325 kJ/mol (298 K, Barin's thermochemical tables).", "Measured: formation enthalpy -2340.5 kJ/mol, or -3.4654 eV/atom (298 K).", "Measured: optical gap 6.5 eV (onset of fundamental absorption in VUV spectra).", "Measured: volume 13.71 Å³/atom (diffraction)."], "notes_on_the_results": {"notes": ["Through its 8 O, Sr1 shares a face with 1 Sr, edges with 5 Al, and corners with 5 Sr and 6 Al. Through its 7 O, Sr2 shares a face with 1 Sr, edges with 3 Al, and corners with 3 Sr and 8 Al. Through their 4 O, Al1 and Al3 each share edges with 2 Sr, and corners with 3 Sr and 4 Al (Al–O–Al 119 to 140°). Through their 4 O, Al2 and Al4 each share edges with 2 Sr, and corners with 4 Sr and 4 Al (Al–O–Al 119 to 140°).", "Another structure of this formula, one from the Materials Project in space group P6_3, lies 6 meV per atom above the crystal.", "The relaxed crystal is itself among the listed phases, one from the Materials Project, and the Materials Project or the COD lists a sample in its space group.", "No moments survive from a start with parallel spins.", "The band gap is indirect, from the zone-boundary point k = (0.5, 0, 0) to Γ. The least direct gap lies at Γ. Here k is in the reciprocal axes of the conventional cell."]}, "run_times": {"relaxation_and_ground_state": ["The learned potential PET-MAD, first guess at the structure, which DFT may not use (28 atoms): 14 s on 4 vCPUs (Intel Xeon).", "r²SCAN single point, 2 runs (28 atoms): 55 s (108 k-points) and 93 s (24 k-points, spin-polarised) on 4 vCPUs.", "r²SCAN relaxation (28 atoms, 24 k-points, 4 steps): 38 s on 4 vCPUs (Intel Xeon Platinum 8488C).", "r²SCAN single point with band energies, 2 runs (28 atoms, 24 k-points): 11 s (bands at 20 k-points) and 20 s (bands at 66 k-points) on 16 vCPUs (AMD EPYC).", "r²SCAN single point with band energies (28 atoms, 24 k-points, bands at 10 k-points): 28 s on 4 vCPUs (AMD EPYC).", "Together these used 23 vCPU-minutes."]}}